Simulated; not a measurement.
{"formula": "Na4B2O5", "space_group": "C2/c", "property": "vacancy", "of": {"defect": "Na vacancy", "site": ["Na", "8f", 0.133, 0.0368, 0.4226], "charge": 0}, "method": {"name": "r²SCAN supercell, relaxed in a fixed cell", "program": "dft", "known_error": "In 25 pure metals the vacancy's energy was 0.3 eV from the measured one on average and up to 1.1 eV off, and five vacancies other than O's in compounds with a gap were 0.2 to 1.1 eV too low; no alloy or metallic compound was checked, and of magnetic compounds only two oxides, whose O vacancies were 0.3 and 0.9 eV too high."}, "notes": ["It is in a supercell of 88 atoms that repeats every 10.1 Å.", "In the compound the chemical potential of Na is at most its element's, and wherever it is lower, the vacancy costs less by as much.", "Only the neutral defect was calculated, though in a crystal with a gap a charged one may cost less.", "An element's sites are numbered in the order in which the structure lists them.", "The remaining notes are on the crystal's structure and ground state.", "The gap in r²SCAN is typically 20 to 30% too narrow, by our tests."], "caution": "Some of these results are doubtful; see the notes after them.", "structure": {"cell": {"a": 10.605, "b": 7.965, "c": 6.213, "beta": 110.46}, "sites": [["Na", "8f", 0.133, 0.0368, 0.4226], ["Na", "8f", 0.1417, 0.3267, 0.7734], ["B", "8f", 0.0914, 0.3377, 0.1669], ["O", "4e", 0, 0.4279, 0.25], ["O", "8f", 0.0452, 0.197, 0.0397], ["O", "8f", 0.2167, 0.4021, 0.2152]], "relaxed_in": "r²SCAN", "starting_structure": "a measured one from the Crystallography Open Database"}, "values": {"formation_energy_with_its_atom_put_in_its_element_eV": 4.05, "the_same_with_no_atom_moved_eV": 4.61, "element_as": "bcc Na (space group Im-3m)", "change_of_net_moment_muB": 1.0}, "ground_state": {"method": "r²SCAN", "program": "dft", "energy_above_hull_meV_per_atom": 0, "magnetic_order": "none"}, "notes_on_the_results": {"notes": ["Of the sites that DFT relaxed, the cheapest is Na1.", "Relaxing moves the nearest atoms: 5 O by 0.02 to 0.22 Å outwards. The only distance that shortens by 0.4 Å or more, to under 3.6 Å, is Na–O, from 3.12 to 2.70 Å. One further Na atom moves by 0.6 Å.", "The crystal's gap in r²SCAN is 4.55 eV, and the vacancy leaves 1.0 holes in the valence band or near it.", "Many real oxides, nitrides and halides trap a hole on one or two anions beside a cation's vacancy, and a functional without exact exchange tends to spread it. So such a vacancy's empty levels may lie much deeper in the gap, and nothing here shows that it is a shallow acceptor.", "One Na lies 6.6 Å away, about as far as the supercell reaches, yet its bond to one O, which is 5.4 Å from the defect, goes from 2.57 to 2.41 Å. So the distortion may be that of the defect and its copies together, and a lone one's may differ. A learned potential (PET-OMat) gave DFT its first guesses. It also pushed the atoms around this vacancy to look for other minima, and the lowest that it reached in that way led DFT to the same energy as another starting structure. From the undistorted crystal, DFT reached the same energy. Also relaxed: Na2, 0.06 eV higher (its largest move is Na's 0.29 Å)."]}, "run_times": {"this_property": ["The learned potential PET-OMat, relaxations of a supercell with a vacancy (87 atoms, 2 defect positions): 3.5 min on 16 vCPUs (AMD EPYC).", "r²SCAN relaxation in a fixed cell, 9 runs (8 k-points): from 22 s (87 atoms, 5 steps) to 1.8 min (87 atoms, spin-polarised, 4 steps) on 16 vCPUs (Intel Xeon), summing to 8.7 min.", "r²SCAN single point, 12 runs (87 atoms, spin-polarised): from 43 s (8 k-points) to 3.5 min (18 k-points) on 16 vCPUs (Intel Xeon), summing to 16 min.", "r²SCAN single point, 2 runs (22 atoms): 14 s (72 k-points) and 15 s (32 k-points) on 4 vCPUs (Intel Xeon).", "Together these used 7.6 vCPU-hours.", "Its runs, timed or not, include those on the perfect crystal, but not any shared ones behind its element's energy."]}}